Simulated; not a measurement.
{"formula": "C18H22N2O6", "space_group": "C2", "property": "band gap", "method": {"name": "HSE06, without phonons or spin–orbit coupling, but for the values that name the coupling", "program": "dft", "known_error": ""}, "notes": ["Coordinates of k are in the reciprocal axes of the conventional cell."], "values": {"band_gap_eV": 2.41, "gap_type": "indirect", "valence_top_at": "zone-boundary point k = (1, 0, −0.5)", "conduction_bottom_at": "Γ", "least_direct_gap_eV": 2.52, "least_direct_gap_at": "zone-boundary point k = (1, 0, −0.5)", "band_gap_with_spin_orbit_eV": 2.41}, "structure": {"cell": {"a": 11.305, "b": 6.998, "c": 11.735, "beta": 111.35}, "sites": [["C", "4c", 0.018, 0, 0.3329], ["C", "4c", 0.0455, 0.4958, 0.632], ["C", "4c", 0.0387, 0.9148, 0.2218], ["C", "4c", 0.0867, 0.4889, 0.4374], ["C", "4c", 0.1358, 0.4854, 0.5637], ["C", "4c", 0.1473, 0.9821, 0.4358], ["C", "4c", 0.1573, 0.327, 0.0035], ["C", "4c", 0.1758, 0.9704, 0.2407], ["C", "4c", 0.1856, 0.1654, 0.1873], ["H", "4c", 0.0081, 0.1504, 0.6832], ["H", "4c", 0.0279, 0.9676, 0.8653], ["H", "4c", 0.0311, 0.7593, 0.2219], ["H", "4c", 0.0568, 0.9259, 0.6467], ["H", "4c", 0.1049, 0.3018, 0.907], ["H", "4c", 0.1152, 0.4445, 0.0365], ["H", "4c", 0.1471, 0.4821, 0.3841], ["H", "4c", 0.156, 0.8522, 0.4903], ["H", "4c", 0.1694, 0.1041, 0.4984], ["H", "4c", 0.2199, 0.8668, 0.1995], ["H", "4c", 0.2439, 0.8606, 0.9806], ["O", "4c", 0.0872, 0.5077, 0.7454], ["O", "4c", 0.1508, 0.1524, 0.066], ["O", "4c", 0.216, 0.3123, 0.2448], ["N", "4c", 0.239, 0.9742, 0.3735]], "relaxed_in": "r²SCAN+rVV10", "starting_structure": "a measured one from the Crystallography Open Database"}, "ground_state": {"method": "r²SCAN+rVV10", "program": "dft", "energy_above_hull_meV_per_atom": 208, "band_gap_eV": 1.73, "magnetic_order": "none"}, "notes_on_the_results": {"notes": ["Spin–orbit coupling doesn't change the gap in r²SCAN on this structure, and so is taken not to change HSE06's."]}, "run_times": {"this_property": ["HSE06 single point with band energies (48 atoms, 24 k-points, bands at 2 k-points): 49 s on 16 vCPUs (Intel Xeon).", "r²SCAN single point (48 atoms, 24 k-points): 36 s on 4 vCPUs (Intel Xeon).", "r²SCAN single point (48 atoms, 96 k-points): 23 s on 16 vCPUs (Intel Xeon).", "r²SCAN single point with band energies, 3 runs (48 atoms, 24 k-points): from 14 s (bands at 15 k-points) to 53 s (bands at 79 k-points) on 16 vCPUs (Intel Xeon), summing to 89 s.", "r²SCAN+SOC single point with band energies (48 atoms, 24 k-points, with a search for the band edges over many further k-points): 2.2 min on 16 vCPUs (Intel Xeon).", "Together these used 81 vCPU-minutes.", "Of these, the runs added for a study of the band edges with spin–orbit coupling (methods run: r²SCAN, r²SCAN+SOC) used 68 vCPU-minutes.", "A calculation may also rest on runs that weren't added for it."]}}